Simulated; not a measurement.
{"formula": "Cu2Al2Te3Se", "space_group": "C2", "property": "dielectric response", "method": {"name": "r²SCAN perturbation theory for the field, and r²SCAN+rVV10 finite displacements for the vibrations, at 0 K", "program": "dft"}, "notes": ["In our tests on crystals that have gaps under 1.5 eV and no Pb or Bi, the electronic permittivity was up to 40% off.", "Our six compounds of Cu had electronic permittivities 15 to 38% too high.", "The indices and the reflectance, at normal incidence, hold well below the gap and above the vibrations, and the polarisability is by Clausius and Mossotti's relation. A single permittivity is a mean over directions, and the single index and the reflectance follow from the mean electronic permittivity. The principal indices are listed lowest first, and the birefringence is their spread.", "Tensors have x along a and y in the plane of a and b, and a Born tensor is that of the atom at its site's listed position, with a row for each direction of the field. An element's sites are numbered in the structure's order.", "The listed frequencies are harmonic, at Γ and transverse, with each degenerate set given once. Stability away from Γ wasn't calculated.", "The static permittivity is for a cell that keeps its shape, so it leaves out any part from a piezoelectric strain.", "The values leave out spin–orbit coupling.", "The remaining notes are on the crystal's structure and ground state.", "r²SCAN+rVV10 puts Cu's and Ag's filled d levels too high, so such a compound's gap is typically 0.6 to 1.1 eV too narrow, and can close."], "caution": "Some of these results are doubtful; see the notes after them.", "values": {"static_permittivity": 9.89, "electronic_permittivity": 8.25, "ionic_permittivity": 1.64, "refractive_index": 2.87, "principal_refractive_indices": [2.866, 2.868, 2.884], "birefringence": 0.019, "reflectance_below_the_gap": 0.234, "electronic_polarisability_Å3_per_formula_unit": 34.5, "static_permittivity_tensor": [[10.1, 0, 0.13], [0, 9.7, 0], [0.13, 0, 9.92]], "electronic_permittivity_tensor": [[8.3, 0, -0.04], [0, 8.23, 0], [-0.04, 0, 8.23]], "born_charges_e": [{"site": "Cu", "mean": 0.77, "tensor": [[0.72, 0.06, -0.01], [-0.05, 0.78, -0.01], [0.03, -0.12, 0.82]]}, {"site": "Al", "mean": 2.45, "tensor": [[2.53, 0.07, 0.05], [-0.05, 2.38, 0.09], [0.03, -0.13, 2.44]]}, {"site": "Te1", "mean": -1.47, "tensor": [[-0.98, 0, -0.16], [0, -1.39, 0], [-0.19, 0, -2.03]]}, {"site": "Te2", "mean": -1.5, "tensor": [[-1.49, -0.47, -0.16], [-0.53, -1.56, -0.24], [-0.17, -0.24, -1.45]]}, {"site": "Se", "mean": -1.98, "tensor": [[-2.55, 0, 0.41], [0, -1.81, 0], [0.43, 0, -1.59]]}], "infrared_active_frequencies_cm-1": [60, 61, 83, 87, 89, 93, 145, 147, 152, 153, 165, 170, 171, 173, 186, 291, 306, 315, 320, 328, 343], "permittivity_that_each_adds": [0.0, 0.0, 0.02, 0.0, 0.0, 0.01, 0.02, 0.0, 0.02, 0.03, 0.02, 0.04, 0.02, 0.02, 0.09, 0.39, 0.12, 0.18, 0.21, 0.35, 0.07], "other_optical_frequencies_cm-1": [], "highest_polar_longitudinal_frequency_cm-1": 352}, "structure": {"cell": {"a": 13.076, "b": 5.901, "c": 5.909, "beta": 116.39}, "sites": [["Cu", "4c", 0.1195, 0, 0.8569], ["Al", "4c", 0.1204, 0.474, 0.3827], ["Te", "2a", 0, 0.7421, 0], ["Te", "4c", 0.2498, 0.7359, 0.7594], ["Se", "2b", 0, 0.236, 0.5]], "relaxed_in": "r²SCAN+rVV10", "starting_structure": "a calculated one from the Open Quantum Materials Database"}, "ground_state": {"method": "r²SCAN+rVV10", "program": "dft", "energy_above_hull_meV_per_atom": 13, "magnetic_order": "none"}, "notes_on_the_results": {"notes": ["The least direct gap is only 1.41 eV in r²SCAN, whose gaps are usually too narrow, so the electronic permittivity and the figures that follow from it may be too large. In our tests r²SCAN's ε∞ was 7% above measurement in GaAs, but 29% in Cu₂O, whose band edge has d states.", "Of the 1.64 that the ions add to the mean permittivity, 0.39 comes from the vibration at 291 cm⁻¹ (kinetic energy 82% Al and 18% Te), 0.35 from that at 328 cm⁻¹ (87% Al) and 0.21 from that at 320 cm⁻¹ (90% Al). The polar vibrations' mean frequency, weighted by what each adds and taken over inverse squares, is 267 cm⁻¹. That leaves out those under 152 cm⁻¹, which together add only 0.07.", "The lowest optical vibration's kinetic energy is 46% Te and 42% Cu, and the highest one's 89% Al."], "on_the_method": {"known_error": "In our tests against measurements, in r²SCAN, electronic permittivities over 5, in transition metals' compounds, were typically 16% too high (12 crystals), and static ones under 20 in those compounds were 13% off (10, mostly measured at room temperature)."}}, "run_times": {"this_property": ["r²SCAN+rVV10 finite-difference Γ-point phonons with their ground state (8 atoms, 128 k-points): 2.6 min on 16 vCPUs (Intel Xeon).", "r²SCAN DFPT permittivity and Born charges with their ground state (8 atoms, 128 k-points, 128-point k-mesh for the density and further k-points of its own for the field's response): 50 s on 16 vCPUs (AMD EPYC).", "Together these used 55 vCPU-minutes."]}}